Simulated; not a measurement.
{"formula": "Co6Zn5Ge", "space_group": "P2/m", "property": "plasma frequency and Fermi velocity", "method": {"name": "r²SCAN", "program": "The DFT code and BoltzTraP2 26.3.1", "known_error": "In our tests on 28 metals, its plasma frequencies missed the measured ones by 13% in the median and were mostly too high, most of all in the magnets Fe and FeSn, at 1.7 and 2.6 times the measured."}, "notes": ["BoltzTraP2 interpolated the bands from 8076 irreducible k-points. The sums over the Fermi surface are at 300 K, without spin–orbit coupling. The plasma frequency is Drude's, unscreened. All electrons are taken to have one mean free path λ, which isn't calculated. Correlations that make electrons heavier are left out.", "These are the figures of the magnetic order that is given, and can change much with that order.", "The remaining notes are on the crystal's structure and ground state.", "r²SCAN puts the magnetic metals Cr, Fe and Co too low in energy beside many of their compounds, so one that has been made can seem unstable, most of all where that element is among its competing phases.", "r²SCAN can give a metal moments that are too large, or that the real one lacks, and can choose the wrong order."], "caution": "The crystal's structure or ground state is in some doubt; see the notes after the results.", "structure": {"cell": {"a": 4.343, "b": 5.348, "c": 6.357, "beta": 95.45}, "sites": [["Co", "2i", 0, 0.2542, 0], ["Co", "4o", 0.3377, 0.2507, 0.6714], ["Zn", "1d", 0.5, 0, 0], ["Zn", "2m", 0.1635, 0, 0.3361], ["Zn", "2n", 0.1666, 0.5, 0.3429], ["Ge", "1e", 0.5, 0.5, 0]], "relaxed_in": "r²SCAN", "starting_structure": "a calculated one from the Alexandria database"}, "values": {"plasma_frequency_eV": 5.38, "rms_fermi_velocity_1e5_m_per_s": 6.76, "resistivity_times_mean_free_path_1e-16_ohm_m2": 12.6, "lowest_plasma_frequency_eV": 4.9, "highest_plasma_frequency_eV": 5.91, "resistivity_times_mean_free_path_along_best_axis_1e-16_ohm_m2": 11.2, "resistivity_times_mean_free_path_along_worst_axis_1e-16_ohm_m2": 14.0, "spin_polarisation_of_current_percent": 65}, "ground_state": {"method": "r²SCAN", "program": "dft", "energy_above_hull_meV_per_atom": 85, "magnetic_order": "ferromagnetic", "kind_of_order_is_decided_in_this_method": false}, "notes_on_the_results": {"notes": ["The plasma frequency is 5.91 eV at 21° from the normal to the bc plane, 5.28 at 12° from [10−1] and 4.90 along b, with a root mean square of 5.38.", "The resistivity times λ is 11.2 × 10⁻¹⁶ Ω m² at 4° from the normal to the bc plane, 13.0 at 4° from c and 14.0 along b, with a harmonic mean of 12.6.", "The mean plasma frequency is 4.89 eV for the majority spin and 2.25 eV for the minority spin, which add in squares. In these sums the two spins have 0.16 and 0.14 states per eV and atom, with root-mean-square velocities of 8.39 and 4.15 × 10⁵ m/s. With one relaxation time, the current's spin polarisation is 65%, in favour of the majority spin.", "The remaining notes are on the crystal's structure and ground state.", "The crystal's relaxation began in space group Cmmm with 12 atoms in the primitive cell, and didn't keep that symmetry.", "The magnetic order is undecided, since an order that lay near or below parallel spins in rougher runs has no final run on this structure."]}, "run_times": {"this_property": ["r²SCAN single point with band energies, 31 runs (12 atoms, 588 k-points, spin-polarised): from 45 s (bands at 354 k-points) to 78 s (bands at 320 k-points) on 16 vCPUs (AMD EPYC), summing to 30 min.", "BoltzTraP2, band interpolation and Boltzmann transport, 4 runs (12 atoms, 16 bands): from 20 s (158 irreducible k-points) to 69 s (2,814 irreducible k-points) on 4 vCPUs (AMD EPYC), summing to 2.2 min.", "BoltzTraP2, band interpolation and Boltzmann transport (12 atoms, 16 bands, 8,076 irreducible k-points): 3.8 min on 32 vCPUs (AMD EPYC).", "Together these used 10 vCPU-hours."]}}